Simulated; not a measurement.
{"formula": "TeO2", "space_group": "P4_12_12", "property": "a dopant's or impurity's charge states, levels and formation energy", "of": {"defect": "interstitial Au"}, "series": ["Guests between the atoms in TeO2 (P4_12_12)", "Au between the atoms in different crystals"], "results": {"r²SCAN": {"method": {"name": "r²SCAN supercell at one k-point, searched from several starting structures in PBEsol, corrected for its size, and set against HSE06's band edges, with the energies of the states that are stable or nearly so from a larger supercell of 96 atoms", "program": "VASP 6.6.1 for the supercells and the alignment of the band edges, and our DFT code for the host's permittivities, gap in HSE06 and competing phases, with our own scripts for the search, the relaxations and the size correction", "known_error": "As it's run here, against 10 measured levels of interstitials (all in Si or Ge), this method was 0.08 eV off on average, or 7% of the gap (18% at worst), where guessing mid-gap is 27% off. Any that it didn't find in the gap (2) count as at its edge. That passed our mark. As it's run here, against 33 measured levels of 4d and 5d metals on a site (21 in Si or Ge), this method was 0.18 eV off on average, or 14% of the gap (35% at worst), and mostly too high, where guessing mid-gap is 26% off. Any that it didn't find in the gap (5) count as at its edge. That passed our mark. The tests of the method as it's run here weren't blind: the calculation, and our rules for which values count, were refined after results on those cases had been seen, though nothing was fitted to them. Formation energies were checked only for 8 interstitial 3d metals in Si, and were 0.43 eV (16%) from measured ones on average, and mostly too low.", "formation_energies": "They are VASP's, all lowered by 0.03 eV, which is our DFT code's difference from it on single points at a charge of +1, each with its own elements. That is because VASP's PAW files here are lighter. At a charge of −3 the shifted energy still lies about 0.14 eV below our DFT code's."}, "values": {"host_band_gap_in_HSE06_eV": 4.17, "stable_charges": [3, 2, 1, -1], "further_charges_may_be_stable": true, "transition_levels": [{"charges": "+3/+2", "above_valence_band_eV": 1.05, "below_conduction_band_eV": 3.11}, {"charges": "+2/+1", "above_valence_band_eV": 1.15, "below_conduction_band_eV": 3.02}, {"charges": "+1/-1", "above_valence_band_eV": 2.5, "below_conduction_band_eV": 1.67}], "formation_energy_with_fermi_level_at_valence_band_top_eV": {"+3": -1.33, "+2": -0.28, "+1": 0.87, "0": 3.87, "-1": 5.88}, "formation_energy_with_fermi_level_in_mid_gap_eV": 2.96, "growth_for_these_energies": {"favours_the_defect": "most", "chemical_potentials_from_elements_at_0_K_eV": {"Au": 0.0}, "in_equilibrium_with": ["elemental Au"]}, "unpaired_electrons": {"+3": 0, "+2": 1, "+1": 0, "-1": 0}, "capture_of_a_carrier": {"charge_before": 0, "captures": "electron", "zero_phonon_line_eV": 2.16, "relaxation_energy_eV": 1.11, "mean_phonon_energy_meV": 43, "huang_rhys_factor": 25.9, "classical_barrier_to_nonradiative_capture_eV": 0.25, "emission_peak_if_radiative_eV": 1.05, "emission_width_at_300_K_eV": 0.62}}, "bader_charges": {"method": "Bader's partition of r²SCAN's density in our DFT code, on VASP's structures and spins, in units of e. They are usually much smaller than formal charges.", "by_the_cell's_charge": {"+3": {"guest": 0.96, "nearest_neighbours": [{"element": "O", "count": 3, "mean_charge": -1.04, "in_the_perfect_crystal": -1.24}]}, "+2": {"guest": 0.76, "nearest_neighbours": [{"element": "O", "count": 3, "mean_charge": -1.1, "in_the_perfect_crystal": -1.24}]}, "+1": {"guest": 0.45, "nearest_neighbours": [{"element": "O", "count": 2, "mean_charge": -1.12, "in_the_perfect_crystal": -1.24}]}, "−1": {"guest": 0.08, "nearest_neighbours": [{"element": "Te", "count": 1, "mean_charge": 1.74, "in_the_perfect_crystal": 2.48}, {"element": "O", "count": 1, "mean_charge": -1.19, "in_the_perfect_crystal": -1.24}]}, "−3": {"guest": -0.24, "nearest_neighbours": [{"element": "Te", "count": 4, "mean_charge": 2.02, "in_the_perfect_crystal": 2.48}, {"element": "O", "count": 5, "mean_charge": -1.25, "in_the_perfect_crystal": -1.24}]}}}, "second_code": {"method": "Our DFT code repeated the stable states in r²SCAN as single points on VASP's structures and spins, with its own PAW files and its own energies of the elements. It then searched each for a lower electronic state, with the spin free and the atoms held. The structures, the band edges, any change in a larger supercell and any hydrogen-like estimate are taken from the first calculation, so those aren't checked.", "levels_above_valence_band": {"(+3/+2)": {"VASP_eV": 1.05, "dft_eV": 1.1, "difference_as_percent_of_the_gap": 1.1}, "(+2/+1)": {"VASP_eV": 1.15, "dft_eV": 1.19, "difference_as_percent_of_the_gap": 0.9}, "(+1/−1)": {"VASP_eV": 2.5, "dft_eV": 2.55, "difference_as_percent_of_the_gap": 1.2}}, "formation_energy_from_the_elements_in_mid_gap": {"VASP_eV": 2.99, "dft_eV": 2.96, "difference_as_percent": -1.1}, "search_by_charge": {"+3": "It found no state more than 0.05 eV lower.", "+2": "It found no state more than 0.05 eV lower.", "+1": "It found no state more than 0.05 eV lower.", "−1": "It found no state more than 0.05 eV lower.", "−3": "It found no state more than 0.05 eV lower."}}, "g0w0": {"method": "Our DFT code ran G₀W₀ from r²SCAN, without spin–orbit coupling, on the host's own cell, with a k-mesh of 3×3×2, and on the defect's closed shells, with the supercell's 48 sites and one k-point. A closed shell's quasiparticle gives the level with the atoms held, and our own code corrects that for the cell's size, taking its charge as a point. VASP's energy of the relaxation that follows is added where an electron leaves, and subtracted where one arrives. A level that takes several electrons at once is the mean of its steps. These levels weren't converged in the cell's size or checked against measurements, and a d or f level can depend strongly on the functional from which G₀W₀ starts.", "host's_gap_eV": 4.62, "levels": {"(+3/+2)": {"r²SCAN's_level_as_percent_of_HSE06's_gap": 25, "G₀W₀'s_level_above_its_valence_band_eV": 1.05, "as_percent_of_its_gap": 23, "steps": [{"from_charge": 3, "to_charge": 2, "G₀W₀'s_level_with_the_atoms_held_eV": 1.98, "r²SCAN's_relaxation_energy_in_the_first_supercell_eV": 0.75, "further_fall_to_the_orientation_as_found_eV": 0.05, "note": "That relaxation is to the final state as relaxed again from its copy nearest the initial structure. The further fall is probably an artefact of this supercell and its k-point. It enters the level as a relaxation does, since the larger supercell's change counts from the orientation as found.", "change_in_a_larger_supercell_eV": -0.12}]}, "(+2/+1)": {"r²SCAN's_level_as_percent_of_HSE06's_gap": 28, "G₀W₀'s_level_above_its_valence_band_eV": 1.02, "as_percent_of_its_gap": 22, "steps": [{"from_charge": 1, "to_charge": 2, "G₀W₀'s_level_with_the_atoms_held_eV": 0.06, "r²SCAN's_relaxation_energy_in_the_first_supercell_eV": 0.95, "further_fall_to_the_orientation_as_found_eV": 0.09, "note": "That relaxation is to the final state as relaxed again from its copy nearest the initial structure. The further fall is probably an artefact of this supercell and its k-point. It enters the level as a relaxation does, since the larger supercell's change counts from the orientation as found.", "change_in_a_larger_supercell_eV": -0.08}]}, "(+1/−1)": {"r²SCAN's_level_as_percent_of_HSE06's_gap": 60, "G₀W₀'s_level_above_its_valence_band_eV": 2.63, "as_percent_of_its_gap": 57, "steps": [{"from_charge": 1, "to_charge": 0, "G₀W₀'s_level_with_the_atoms_held_eV": 4.37, "r²SCAN's_relaxation_energy_in_the_first_supercell_eV": 0.71, "change_in_a_larger_supercell_eV": -0.39}, {"from_charge": -1, "to_charge": 0, "G₀W₀'s_level_with_the_atoms_held_eV": 1.08, "r²SCAN's_relaxation_energy_in_the_first_supercell_eV": 0.57, "change_in_a_larger_supercell_eV": 0.32}]}}}}, "HSE06": {"method": {"name": "HSE06 supercell at one k-point, with the atoms relaxed from where r²SCAN left them after a search in PBEsol, and corrected for its size, with r²SCAN's changes of energy in a larger supercell of 96 atoms", "program": "Our DFT code, after the semilocal runs in VASP 6.6.1, with our own scripts for the search, the relaxations and the size correction", "known_error": "As it's run here, against 9 measured levels of interstitials (all in Si or Ge), this method was 0.13 eV off on average, or 12% of the gap (28% at worst), where guessing mid-gap is 26% off. Any that it didn't find in the gap (2) count as at its edge. That missed our pass mark, since it lacked over a fifth of the levels. It gave no value for 1 more. As it's run here, against 33 measured levels of 4d and 5d metals on a site (21 in Si or Ge), this method was 0.12 eV off on average, or 10% of the gap (32% at worst), and mostly too high, where guessing mid-gap is 26% off. Any that it didn't find in the gap (6) count as at its edge. That passed our mark. The tests of the method as it's run here weren't blind: the calculation, and our rules for which values count, were refined after results on those cases had been seen, though nothing was fitted to them."}, "values": {"stable_charges": null, "transition_levels": null}}, "DD-RSH-CAM": {"method": {"name": "DD-RSH-CAM supercell at one k-point, with the atoms relaxed from where r²SCAN left them after a search in PBEsol, and corrected for its size, with r²SCAN's changes of energy in a larger supercell of 96 atoms", "program": "Our DFT code, after the semilocal runs in VASP 6.6.1, with our own scripts for the search, the relaxations and the size correction", "known_error": "As it's run here, against 9 measured levels of interstitials (all in Si or Ge), this method was 0.23 eV off on average, or 20% of the gap (54% at worst), and mostly too high, where guessing mid-gap is 26% off. Any that it didn't find in the gap (2) count as at its edge. That missed our pass mark, since it lacked over a fifth of the levels. It gave no value for 1 more. As it's run here, against 31 measured levels of 4d and 5d metals on a site (21 in Si or Ge), this method was 0.17 eV off on average, or 13% of the gap (32% at worst), and mostly too high, where guessing mid-gap is 25% off. Any that it didn't find in the gap (6) count as at its edge. That passed our mark. It gave no value for 2 more. The tests of the method as it's run here weren't blind: the calculation, and our rules for which values count, were refined after results on those cases had been seen, though nothing was fitted to them."}, "values": {"stable_charges": null, "transition_levels": null}}}, "agreement": "This defect has settled charges or levels only in r²SCAN, so no other functional confirms them.", "formation_energy_from_the_elements_in_mid_gap": {"about": "The guest comes from its element at 0 K, and any atom that it replaces returns to its own, so no compound limits their chemical potentials. The Fermi level is in the middle of HSE06's gap, and each method has its own lowest charge there. The elements have r²SCAN's structures and magnetic orders in each method, but for weak moments and moves worth under 0.05 eV, and any change that r²SCAN found in a larger supercell is added in each. Unless it's noted otherwise, the r²SCAN and rev-vdW-DF2 values are VASP's, shifted by our DFT code's difference from it on single points in r²SCAN. The HSE06 value comes from the same code and supercells as its levels, with no dispersion forces. The rev-vdW-DF2 value comes from single points in VASP on r²SCAN's structures and spins, at each charge within 0.5 eV of the lowest in r²SCAN. HSE06's and rev-vdW-DF2's formation energies haven't been checked against measurements.", "r²SCAN": {"program": "VASP, shifted towards our DFT code", "charge": 1, "energy_eV": 2.96}, "HSE06": {"no_value": "It isn't settled in this method."}, "rev-vdW-DF2": {"program": "VASP, shifted towards our DFT code", "charge": 1, "energy_eV": 2.84}, "agreement": {"on_the_sign": "they agree", "spread_eV": 0.12, "spread_as_percent_of_the_mean_size": 4}}, "explaining_quantities": {"about": "These are for the first supercell, and the charges that came out stable, except those whose energy is only an estimate. Each functional relaxes from the last one's structure, and stops once it's predicted to gain under 8 meV more (16 in r²SCAN, after its first step), so distances may be a few hundredths of an Å off its own minimum, or still the last one's. One k-point can split bonds that should be equal, by as much as 6% for a soft centre in a narrow gap, and so a splitting of that size doesn't show a real distortion. A guest's move off its site may be false too. Orbitals are Kohn–Sham ones at the supercell's one k-point, which misses the band edges, and count from that functional's own valence-band top with no correction for the cell's charge, so they aren't transition levels. The nearest atoms needn't all be bonded.", "host_band_edges_on_r²SCAN's_structure_with_the_mean_potentials_aligned": {"r²SCAN": {"valence_band_top_eV": 0.0, "conduction_band_bottom_eV": 3.41}, "HSE06": {"valence_band_top_eV": -0.56, "conduction_band_bottom_eV": 3.61}}, "host_static_permittivity_in_r²SCAN_principal_values": [19.5, 19.5, 24.2], "r²SCAN": {"moments_and_shares": "within VASP's atomic spheres", "by_charge": {"+3": {"nearest_atoms_Å": {"O": [1.98, 2.0, 2.01], "Te": [2.55]}, "largest_move_of_a_host_atom_Å": 0.49, "the_cell's_moment_μB": 0, "highest_filled_orbital": {"eV": -0.07, "percent_on_the_guest": 0}, "lowest_empty_orbital": {"eV": 1.33, "percent_on_the_guest": 38}}, "+2": {"nearest_atoms_Å": {"O": [2.03, 2.04, 2.16], "Te": [2.61]}, "largest_move_of_a_host_atom_Å": 0.48, "the_cell's_moment_μB": 1, "moment_on_the_guest_μB": 0.37, "highest_filled_orbital": {"eV": 0.64, "percent_on_the_guest": 38}, "lowest_empty_orbital": {"eV": 1.39, "percent_on_the_guest": 43}}, "+1": {"nearest_atoms_Å": {"O": [1.99, 2.04, 2.7], "Te": [2.74]}, "largest_move_of_a_host_atom_Å": 0.65, "the_cell's_moment_μB": 0, "highest_filled_orbital": {"eV": 0.23, "percent_on_the_guest": 37}, "lowest_empty_orbital": {"eV": 3.35, "percent_on_the_guest": 6}}, "-1": {"nearest_atoms_Å": {"O": [2.1, 2.67, 2.78], "Te": [2.44]}, "largest_move_of_a_host_atom_Å": 0.8, "the_cell's_moment_μB": 0, "highest_filled_orbital": {"eV": 0.85, "percent_on_the_guest": 30}, "lowest_empty_orbital": {"eV": 3.46, "percent_on_the_guest": 2}}, "-3": {"is_settled": false, "nearest_atoms_Å": {"O": [2.45, 2.76, 2.84, 2.91, 2.94, 3.02], "Te": [2.64, 2.71, 2.71, 2.88]}, "largest_move_of_a_host_atom_Å": 1.77, "the_cell's_moment_μB": 0, "highest_filled_orbital": {"eV": 1.43, "percent_on_the_guest": 12}, "lowest_empty_orbital": {"eV": 3.25, "percent_on_the_guest": 11}}}}}, "structure": {"host": {"relaxed_in": "r²SCAN", "relaxed_by": "our DFT code", "cell": {"a": 4.844, "c": 7.703}, "sites": [["Te", "4a", 0.0299, 0.0299, 0], ["O", "8b", 0.1388, 0.2619, 0.1841]], "starting_structure": "a measured one from the Crystallography Open Database"}, "defect_in_r²SCAN": {"supercell_vectors_Å": [[-9.689, 0.0, 0.0], [0.0, -9.689, 0.0], [-4.844, -4.844, 7.703]], "the_16_nearest_atoms_from_the_guest_by_charge_Å": {"+3": [["O", 1.62, -0.89, -0.7], ["O", 0.53, 1.72, -0.86], ["O", -1.44, 1.16, 0.8], ["Te", -0.15, -2.51, 0.43], ["O", -1.31, -1.21, -2.2], ["O", -0.9, -0.79, 2.66], ["Te", 0.04, 3.11, 0.39], ["Te", 2.51, 0.29, -1.95], ["O", 1.0, 2.41, 1.85], ["Te", -2.81, 0.27, -1.69], ["O", -3.22, -0.96, -0.31], ["Te", 2.48, 0.59, 2.27], ["Te", -2.56, 0.53, 2.27], ["O", 1.03, -2.81, 1.8], ["O", 1.24, -0.1, -3.31], ["O", 0.36, -3.43, -1.08]], "+2": [["O", -1.68, -0.92, 0.67], ["O", 1.51, 1.19, -0.7], ["O", -0.51, 1.77, 1.13], ["Te", 0.29, -2.58, -0.24], ["O", 0.98, -0.77, -2.55], ["O", 1.35, -1.23, 2.3], ["O", -0.98, 2.39, -1.65], ["Te", -0.05, 3.08, -0.17], ["Te", -2.43, 0.22, 1.99], ["Te", -2.42, 0.58, -2.14], ["Te", 2.83, 0.24, 1.81], ["O", -0.95, -2.86, -1.59], ["Te", 2.62, 0.55, -2.13], ["O", 3.26, -0.99, 0.45], ["O", -1.16, -0.21, 3.34], ["O", -3.45, 1.09, -0.68]], "+1": [["O", -1.11, 1.5, -0.71], ["O", 0.89, -1.67, 0.77], ["O", -1.78, -1.13, 1.7], ["Te", 2.74, 0.08, -0.02], ["Te", -2.71, -0.5, 0.14], ["O", 0.88, 0.83, -2.49], ["O", -2.19, -1.54, -1.36], ["O", 1.45, 1.22, 2.48], ["Te", -0.06, 2.61, 1.96], ["Te", -0.15, -2.5, 2.12], ["Te", -0.4, -2.63, -1.93], ["Te", -0.35, 2.55, -2.07], ["O", 1.11, 3.07, 0.56], ["O", 2.94, -1.21, -1.36], ["O", 0.34, -1.31, 3.53], ["O", -0.79, -3.74, -0.47]], "-1": [["O", -0.66, -1.89, -0.61], ["Te", 1.14, 2.14, 0.25], ["O", -0.16, -0.03, -2.67], ["O", 2.68, 0.43, 0.63], ["O", 1.34, -2.08, 1.38], ["O", -2.72, 0.4, 0.83], ["Te", -1.82, -1.16, -1.97], ["Te", -1.97, -0.75, 2.1], ["O", -0.93, 0.85, 2.78], ["O", 1.66, 1.93, -2.0], ["O", -0.54, 3.37, -0.24], ["Te", 0.82, -3.36, 0.11], ["O", 0.99, 2.59, 2.17], ["O", 1.97, -2.79, -1.3], ["Te", 2.96, -0.78, 2.02], ["O", 1.68, -0.25, 3.31]], "-3, not settled": [["O", 2.35, 0.48, 0.48], ["Te", -1.53, -0.7, -2.04], ["Te", 0.94, 2.54, -0.06], ["Te", 0.72, -2.61, 0.04], ["O", 0.04, -1.83, -2.06], ["O", -0.24, 0.69, -2.74], ["Te", -2.09, -0.36, 1.95], ["O", 1.36, -1.89, 1.75], ["O", -0.88, 1.19, 2.54], ["O", -2.82, 0.84, 0.67], ["O", 2.35, -2.31, -0.9], ["Te", 2.93, -0.43, 2.01], ["O", 0.85, 3.04, 1.88], ["Te", 3.14, -0.65, -1.89], ["O", 1.76, 0.23, 3.34], ["O", 1.58, 2.55, -2.32]]}}}, "notes": {"on all the methods": ["Charges from +3 to −3 were calculated, in a supercell of 48 atoms whose images lie 9.7 Å apart. There, at one mean-value k-point, away from Γ, VASP relaxed 173 defect structures with PBEsol, and then, with r²SCAN, the best at each charge that the defect held. A relaxation stops, often at its first step in the second functional, once it is predicted to gain under 4 meV more in the first or 8 meV in the second (16 after its first step), and that gain is counted. One that runs out of steps may have up to 50 meV left. The size correction (after Kumagai and Oba) uses a static permittivity of 19 to 24 by axis. Of the structures in PBEsol, 120 began from random places, at charges of +3, +2, +1, −1 and −3, and 19 of these came to no usable end. An earlier best structure at each such charge was also relaxed further in PBEsol, towards a tolerance of 0.2 meV. Where PBEsol left other forms near the best there, the lowest few were relaxed in r²SCAN too. Last, eight in PBEsol began from the best structure of a nearby charge. That stage, with its finds carried to nearby charges, lowered the first supercell's own state by 0.07 eV at +3, 0.14 eV at +2 and 0.07 eV at +1.", "Only its likeliest places and some random ones were calculated, so a lower one may have been missed.", "A guest that takes a host atom's site, and leaves that atom between the others, can count as this defect too, but the search often misses such forms. The values aren't compared with those of the two as separate defects, which may cost less.", "Every value leaves out spin–orbit coupling, which in r²SCAN narrows the host's gap by 0.09 eV (3%). It is strong in the 5d shell of Au, so any level or spin that involves that shell is less sure.", "The host was relaxed with its symmetry kept. On a coarser k-mesh that both codes took, VASP's gap with the supercell's PAW files differs from our DFT code's in HSE06 by +0.014 eV (+0.3%), and in DD-RSH-CAM by −0.061 eV (−1.2%). The conduction-band bottom is set by our DFT code's gap, so depths below it from VASP's cells would change by as much against VASP's own.", "DD-RSH-CAM's share of exact exchange comes from the electronic permittivity in r²SCAN, and wasn't made self-consistent. Fitted to the screening in the random-phase approximation on r²SCAN's bands, its inverse range is 1.34 Å⁻¹.", "The search can still miss a lower structure. In 91 settled defects of a random sample, twelve further random starting structures at each charge that they held lowered the least energy at some Fermi level by over 0.1 eV in 11, in r²SCAN's first supercell. The median of those falls was 0.4 eV (17% of the gap), and the largest 1.9 eV. Counting unstable charges too, 27 of 424 states fell by over 0.1 eV. This record's search had one more round than was tested there, and how often that still misses a structure wasn't measured.", "At a charge of +3, +2 and +1, the search's last stage replaced its earlier state, for a gain of under 0.5 eV. That earlier state could still be the lower in a larger supercell or a hybrid.", "To scale any error here, 0.1 eV is 2.4% of this crystal's gap in HSE06. The tests and other runs of ours that the methods' notes cite mostly used earlier builds of the programs."], "on r²SCAN": ["Aligned by the mean electrostatic potential, HSE06's valence-band top lies 0.56 eV below r²SCAN's, and its conduction-band bottom 0.20 eV above r²SCAN's, whose gap is 3.41 eV with the supercell's settings. Unless it is said below, a deep level stays put while those edges move, so its depth changes by that edge's shift.", "With r²SCAN, VASP also relaxed the states that are stable or nearly so in a larger supercell, of 96 atoms whose images lie 12.4 Å apart, and corrected them likewise. That changed their energies by +0.14 eV at +3, +0.01 eV at +2, −0.07 eV at +1, −0.45 eV at 0, −0.14 eV at −1, −0.03 eV at −2 and −0.13 eV at −3. The results include those changes, while the structures are the first cell's. Any other charge takes the change of the nearest one that was repeated. Counting from the valence-band top, the first cell alone gave (+3/+2) at 1.18 eV; (+2/+1) at 1.23 eV; (+1/−1) at 2.54 eV; (−1/−3) at 3.23 eV. Not all of that is settled. A still larger cell might move (+3/+2) by up to as much again, either way.", "The level (+1/−1) takes more than one electron at once (negative U), and there the charge 0 lies 0.50 eV higher.", "At a charge of +3, it has 3 O at 1.98 to 2.01 Å. At a charge of +2, with one unpaired electron and 61% of the atoms' spin on one Au and one O, it has 3 O at 2.03 to 2.16 Å. At a charge of +1, it has 2 O at 1.99 to 2.04 Å. At a charge of −1, it has 1 O at 2.10 Å and 1 Te at 2.44 Å, and 2 O atoms have moved 0.7 to 0.8 Å off their sites. At a charge of −3, it has 5 O at 2.45 to 2.94 Å and 4 Te at 2.64 to 2.88 Å, and one O atom has moved 1.8 Å away from it.", "At a charge of 0 the defect can capture an electron from the conduction-band bottom, which frees 2.16 eV. The atoms then move, by 3.9 amu^½ Å in mass-weighted distance, and give 1.11 eV to phonons, so the emission peaks at 1.05 eV. That relaxation includes its change of +0.26 eV from the first supercell to the larger one in r²SCAN, since that cell changed the two charges' energies unequally. Of the first supercell's 0.85 eV, 0.32 eV is the correction for the cell's size, mostly for the ions' polarisation beyond it. The motion and its forces are only those within the cell. By the forces that set off that motion, the phonons' mean energy is 43 meV, and so the Huang–Rhys factor is 26. That makes the band 0.51 eV wide at half its height in the cold, and 0.62 eV at 300 K. The two states' parabolas cross 0.25 eV up, which is the classical barrier to capture without light. Any error in HSE06's gap passes into these energies. This capture is at the level (0/−1), 2.01 eV above the valence-band top and 2.16 eV below the conduction-band bottom. That isn't among the levels above, since the state at a charge of 0 misses being stable by 0.50 eV where it comes nearest. In that state, with one unpaired electron and 65% of the atoms' spin on one Au, one Te and one O, it has 3 O at 2.14 to 2.51 Å and 1 Te at 2.46 Å, and one Te atom has moved 0.8 Å away from it. Stiff modes rule the phonons' mean energy, so the Huang–Rhys factor is a lower bound. This isn't the light of a transition within Au's own d or f shells, which wasn't calculated. The electron is taken from its band's edge, though by this method it first traps itself in this crystal, by 0.48 eV, which would lower the zero-phonon line by as much. In our tests of an earlier version of this method in GaN, emission peaks were 0.15 to 0.9 eV too low, or 4 to 26% of its gap.", "At a charge of −1 and −3 at least one starting structure didn't settle, or moved atoms too far out for this cell, and is left out. Where Au has a partly filled d or f shell, its levels are less sure, since r²SCAN misplaces such a shell. The search stops at a charge of −3, though the defect may have room for more electrons. So a level may be missing, and the formation energy too high where the Fermi level is high. Runs beyond it were made, but some didn't settle or moved atoms too far out for this cell.", "A charge more negative than −1 would be unusual for this defect, and isn't counted. Its last electrons may be trapped on the host's atoms beside it. Whether a charge more negative than −1 is stable isn't known, since that turns on an energy that this method can't give.", "These numbers aren't settled, and are only for information. With the Fermi level at the valence-band top, the formation energy came out at 9.86 eV at a charge of −2 and 12.34 eV at −3. Counted from the valence-band top, the runs put the level (−1/−3) at 3.23 eV.", "With the Fermi level less than 0.44 eV above the valence-band top its energy is below zero, so it would form until it had pushed the Fermi level back.", "The size correction reaches 1.6 eV in the first supercell, so the energy at a charge of +3 is less sure. The charge +2 is stable by only 0.05 eV, which is within this method's error, so it may not be stable at all. HSE06 often makes so wide a gap too narrow, by a few tenths of an eV or, in the widest, by over 2 eV, so levels may lie further from one edge or both than is given, and one just inside the true gap may be missed. The edges' error also passes into the formation energies of charged states, and of those with a shallow or localised carrier.", "The chemical potentials rest on energies at 0 K in r²SCAN, by our DFT code, of the elements, the host and any competing phases, each relaxed within its symmetry and searched for lower magnetic states in small cells. Those phases were picked from lists of known and predicted crystals by earlier calculations and learned potentials' estimates, so one may have been missed. Unmeasured cells that seem to be only the host with a little of the guest weren't counted.", "No charge more positive than +3 was calculated, though it may reach one, so a level may be missing, and the formation energy too high.", "Only the nearest neighbours are listed, so longer bonds may be left out."], "on HSE06": ["Our DFT code then relaxed the perfect cell and seven of the defect's structures in HSE06, on the same lattice. The perfect cell's atoms moved by up to 0.02 Å, which gained 0.09 eV, and the defect's structures were given the same moves beforehand. The valence-band top and the gap of 4.20 eV are HSE06's by our DFT code for the crystal's own cell, whose atoms were relaxed likewise, but on a k-mesh and with its symmetry kept. That widened the gap by 0.03 eV.", "At each structure's end our DFT code searched for a lower electronic state, with the net spin free. The atoms were held in that search, so it can miss a state that is lower only once they have moved. For the states that count it found none more than 0.03 eV lower.", "With r²SCAN, VASP also relaxed the states that are stable or nearly so in a larger supercell, of 96 atoms whose images lie 12.4 Å apart, and corrected them likewise. That changed their energies by +0.14 eV at +3, +0.01 eV at +2, −0.07 eV at +1, −0.45 eV at 0, −0.14 eV at −1, −0.03 eV at −2 and −0.13 eV at −3. HSE06 wasn't run in that cell, and its energies at those charges are given the same changes. A still larger cell might move a level by up to as much again, either way. Any other charge takes the change of the nearest one that was repeated.", "Its levels in HSE06 aren't settled, since not every run finished soundly.", "Counting from the valence-band top, the study from r²SCAN's energies, in HSE06's gap of 4.17 eV on r²SCAN's structure, has (+3/+2) at 1.05 eV; (+2/+1) at 1.15 eV; (+1/−1) at 2.50 eV; (−1/−3) at 3.23 eV. Not all of that study's levels are settled.", "These further numbers aren't settled. States at a charge of −2 and −3 aren't counted, since in the hybrid even the atoms far from the defect moved a long way. If they are counted, then by HSE06's own states, at +3, +2, +1, 0, −1, −2 and −3, (+3/+2) lies 0.95 eV above the valence-band top, (+2/+1) lies 1.01 eV above the valence-band top, (+1/−1) lies 1.75 eV below the conduction-band bottom, (−1/−3) lies 1.05 eV below the conduction-band bottom and the uncounted state at a charge of −2 misses being stable by 0.89 eV."], "on DD-RSH-CAM": ["Our DFT code then relaxed the perfect cell and seven of the defect's structures in DD-RSH-CAM, on the same lattice. The perfect cell's atoms moved by up to 0.05 Å, which gained 0.74 eV, and the defect's structures were given the same moves beforehand. The valence-band top and the gap of 4.97 eV are DD-RSH-CAM's by our DFT code for the crystal's own cell, whose atoms were relaxed likewise, but on a k-mesh and with its symmetry kept. That widened the gap by 0.08 eV. DD-RSH-CAM's share of exact exchange falls from 100% at short range to 20% at long range, which is the inverse of the crystal's electronic permittivity, and is half way between at 0.4 Å.", "At each structure's end our DFT code searched for a lower electronic state, with the net spin free. The atoms were held in that search, so it can miss a state that is lower only once they have moved. For the states that count it found none more than 0.03 eV lower.", "With r²SCAN, VASP also relaxed the states that are stable or nearly so in a larger supercell, of 96 atoms whose images lie 12.4 Å apart, and corrected them likewise. That changed their energies by +0.14 eV at +3, +0.01 eV at +2, −0.07 eV at +1, −0.45 eV at 0, −0.14 eV at −1, −0.03 eV at −2 and −0.13 eV at −3. DD-RSH-CAM wasn't run in that cell, and its energies at those charges are given the same changes. A still larger cell might move a level by up to as much again, either way. Any other charge takes the change of the nearest one that was repeated.", "Its levels in DD-RSH-CAM aren't settled, since not every run finished soundly.", "Counting from the valence-band top, the study from r²SCAN's energies, in HSE06's gap of 4.2 eV, has (+3/+2) at 1.05 eV; (+2/+1) at 1.15 eV; (+1/−1) at 2.50 eV; (−1/−3) at 3.23 eV. That puts (+3/+2) 3.11 eV, (+2/+1) 3.02 eV, (+1/−1) 1.66 eV and (−1/−3) 0.93 eV below HSE06's conduction-band bottom. Not all of that study's levels are settled.", "These further numbers aren't settled. States at a charge of −2 and −3 aren't counted, since in the hybrid even the atoms far from the defect moved a long way. If they are counted, then by DD-RSH-CAM's own states, at +3, +2, +1, 0, −1, −2 and −3, (+3/+2) lies 1.12 eV above the valence-band top, (+2/+1) lies 1.41 eV above the valence-band top, (+1/−1) lies 2.10 eV below the conduction-band bottom, (−1/−3) lies 1.38 eV below the conduction-band bottom and the uncounted state at a charge of −2 misses being stable by 0.81 eV."]}, "run_times": ["HSE06 single point, with a search for lower states, in our DFT code (48 atoms): 151 s on 8 vCPUs (AMD EPYC).", "HSE06 relaxation, with a search for lower states, in our DFT code, 8 runs (48 to 49 atoms): 140 to 1,916 s each on 8 vCPUs (AMD EPYC, Intel Xeon).", "HSE06 band edges of the host in our DFT code (12 atoms): 13 s on 16 vCPUs (AMD EPYC).", "HSE06 relaxation of the host's own cell in our DFT code (12 atoms): 64 s on 8 vCPUs (Intel Xeon).", "HSE06 band edges of the host in our DFT code (12 atoms): 73 s on 8 vCPUs (Intel Xeon).", "DD-RSH-CAM single point, with a search for lower states, in our DFT code (48 atoms): 201 s on 8 vCPUs (AMD EPYC).", "DD-RSH-CAM relaxation, with a search for lower states, in our DFT code, 8 runs (48 to 49 atoms): 189 to 5,887 s each on 8 vCPUs (AMD EPYC, Intel Xeon).", "DD-RSH-CAM band edges of the host in our DFT code (12 atoms): 32 s on 16 vCPUs (AMD EPYC).", "DD-RSH-CAM relaxation of the host's own cell in our DFT code (12 atoms): 380 s on 8 vCPUs (Intel Xeon).", "DD-RSH-CAM band edges of the host in our DFT code (12 atoms): 66 s on 8 vCPUs (AMD EPYC).", "r²SCAN single point, with a search for lower states, in our DFT code, 6 runs (48 to 49 atoms): 30 to 96 s each on 8 vCPUs (AMD EPYC, Intel Xeon).", "r²SCAN single point of a reference in our DFT code (1 atoms): 7 s on 8 vCPUs (Intel Xeon).", "G₀W₀ of the host in our DFT code (12 atoms): 9 s on 16 vCPUs (AMD EPYC).", "G₀W₀ of a doped supercell in our DFT code, 3 runs (49 atoms): 70 to 144 s each on 16 vCPUs (AMD EPYC, Intel Xeon)."]}